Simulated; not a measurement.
{"formula": "KLiS", "space_group": "P6_3/mmc", "property": "effective masses", "method": {"name": "r²SCAN without spin–orbit coupling or phonons, as the bare bands' conductivity masses, averaged over each edge's carriers at 300 K", "program": "The DFT code and BoltzTraP2 26.3.1", "known_error": "In our tests against HSE06 with spin–orbit coupling, r²SCAN's mean masses were 8% off for the electrons of 12 semiconductors and 13% off for the holes of nine, which were mostly too light."}, "notes": ["A carrier's mass is the harmonic mean over directions.", "The distance to the next band is the least at one k-point, among the states within 0.1 eV of the edge.", "The remaining notes are on the crystal's structure and ground state.", "A real form can lie above another if it is made at high pressure or temperature. DFT can also misrank two forms, as r²SCAN puts rutile above anatase, and hcp Co above bcc.", "The gap in r²SCAN is typically 20 to 30% too narrow, by our tests."], "caution": "The crystal's structure or ground state is in some doubt; see the notes after the results.", "values": {"electron_mass_mₑ": 0.38, "electron_masses_by_direction_mₑ": {"in the ab plane": 0.5, "along c": 0.26}, "electron_density_of_states_mass_mₑ": 0.39, "effective_density_of_conduction_states_at_300_K_per_cm3": 6.2e+18, "conduction_bottom_at": "Γ", "distance_to_the_next_conduction_band_eV": 2.45, "hole_mass_mₑ": 1.4, "hole_masses_by_direction_mₑ": {"in the ab plane": 1.1, "along c": 5.0}, "hole_density_of_states_mass_mₑ": 2.6, "effective_density_of_valence_states_at_300_K_per_cm3": 1e+20, "valence_top_at": "Γ", "distance_to_the_next_valence_band_eV": 0.0}, "structure": {"cell": {"a": 4.194, "c": 8.953}, "sites": [["K", "2a", 0, 0, 0], ["Li", "2c", "1/3", "2/3", 0.25], ["S", "2d", "1/3", "2/3", 0.75]], "relaxed_in": "r²SCAN", "starting_structure": "a calculated one from the Materials Project"}, "ground_state": {"method": "r²SCAN", "program": "dft", "energy_above_hull_meV_per_atom": 51, "magnetic_order": "none"}, "notes_on_the_results": {"notes": ["Two bands meet at the valence top, to within 5 meV.", "The remaining notes are on the crystal's structure and ground state.", "The crystal lies 51 meV per atom above another structure of this formula, one from the Materials Project in space group P4/nmm."]}, "run_times": {"this_property": ["r²SCAN single point with band energies, 4 runs (6 atoms, 108 k-points): from 5 s (bands at 13 k-points) to 8 s (bands at 66 k-points) on 4 vCPUs (AMD EPYC), summing to 25 s.", "r²SCAN single point with band energies, 2 runs (6 atoms, 108 k-points, bands at 320 k-points): 5 to 6 s each on 16 vCPUs (AMD EPYC).", "BoltzTraP2, band interpolation and Boltzmann transport (6 atoms, 6 bands, 151 irreducible k-points): 22 s on 4 vCPUs (AMD EPYC).", "Together these used 6.1 vCPU-minutes."]}}